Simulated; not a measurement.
{"formula": "Sb2O3", "space_group": "C2/m", "property": "effective masses", "method": {"name": "r²SCAN+rVV10 without spin–orbit coupling or phonons, as the bare bands' conductivity masses, averaged over each edge's carriers at 300 K", "program": "The DFT code and BoltzTraP2 26.3.1", "known_error": "In our tests against HSE06 with spin–orbit coupling, r²SCAN's mean masses were 8% off for the electrons of 12 semiconductors and 13% off for the holes of nine, which were mostly too light."}, "notes": ["A carrier's mass is the harmonic mean over directions.", "The distance to the next band is the least at one k-point, among the states within 0.1 eV of the edge.", "Spin–orbit coupling on its heavy atoms can change the masses markedly.", "Coordinates of k are in the reciprocal axes of the conventional cell.", "The remaining notes are on the crystal's structure and ground state.", "The gap in r²SCAN+rVV10 is typically 20 to 30% too narrow, by our tests."], "structure": {"cell": {"a": 14.536, "b": 4.136, "c": 5.848, "beta": 99.98}, "sites": [["Sb", "4i", 0.1013, 0, 0.3122], ["Sb", "4i", 0.3488, 0, 0.2304], ["O", "4i", 0.1511, 0, 0.6527], ["O", "4i", 0.2127, 0, 0.1694], ["O", "4i", 0.3798, 0, 0.5822]], "relaxed_in": "r²SCAN+rVV10", "starting_structure": "a calculated one from the Alexandria database"}, "values": {"electron_mass_mₑ": 0.89, "electron_masses_by_direction_mₑ": {"at 12° from a": 0.43, "along b": 1.6, "at 12° from the normal to the ab plane": 2.5}, "electron_density_of_states_mass_mₑ": 2.7, "effective_density_of_conduction_states_at_300_K_per_cm3": 1.1e+20, "conduction_bottom_at": "near k = (0.44, 0.4, 0.44)", "distance_to_the_next_conduction_band_eV": 0.54, "hole_mass_mₑ": 1.0, "hole_masses_by_direction_mₑ": {"along b": 0.44, "at 26° from [101]": 1.8, "at 21° from [10−1]": 7.4}, "hole_density_of_states_mass_mₑ": 3.2, "effective_density_of_valence_states_at_300_K_per_cm3": 1.4e+20, "valence_top_at": "near k = (0.95, 0.36, −0.49)", "distance_to_the_next_valence_band_eV": 0.35}, "ground_state": {"method": "r²SCAN+rVV10", "program": "dft", "energy_above_hull_meV_per_atom": 36, "magnetic_order": "none"}, "notes_on_the_results": {"notes": ["The remaining notes are on the crystal's structure and ground state.", "The crystal's relaxation began in space group P-1 with 10 atoms in the primitive cell, and ended within 0.03 Å of the higher symmetry of space group C2/m.", "The crystal lies 36 meV per atom above another structure of this formula, a measured one (COD 9007587) in space group Pccn, whose strongest bonds, judged by their lengths, form a three-dimensional network.", "Another structure of this formula, a measured one (COD 9007609) in space group Fd-3m, made of separate Sb₄O₆ molecules, lies 32 meV per atom below the crystal."]}, "run_times": {"this_property": ["r²SCAN+rVV10 single point with band energies, 5 runs (10 atoms, 60 k-points): from 8 s (bands at 162 k-points) to 20 s (bands at 320 k-points) on 16 vCPUs (Intel Xeon), summing to 63 s.", "r²SCAN+rVV10 single point with band energies (10 atoms, 60 k-points, bands at 2 k-points): 14 s on 4 vCPUs (Intel Xeon).", "BoltzTraP2, band interpolation and Boltzmann transport (10 atoms, 4 bands, 673 irreducible k-points): 11 s on 4 vCPUs (Intel Xeon).", "Together these used 18 vCPU-minutes."]}}